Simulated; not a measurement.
{"formula": "Zr3Ru3SiP2", "space_group": "P-62m", "property": "plasma frequency and Fermi velocity", "method": {"name": "r²SCAN", "program": "The DFT code and BoltzTraP2 26.3.1", "known_error": "In our tests on 28 metals, its plasma frequencies missed the measured ones by 13% in the median and were mostly too high, most of all in the magnets Fe and FeSn, at 1.7 and 2.6 times the measured."}, "notes": ["BoltzTraP2 interpolated the bands from 126 irreducible k-points. The sums over the Fermi surface are at 300 K, without spin–orbit coupling. The plasma frequency is Drude's, unscreened. All electrons are taken to have one mean free path λ, which isn't calculated. Correlations that make electrons heavier are left out."], "values": {"plasma_frequency_eV": 3.45, "rms_fermi_velocity_1e5_m_per_s": 3.81, "resistivity_times_mean_free_path_1e-16_ohm_m2": 16.8, "lowest_plasma_frequency_eV": 2.64, "highest_plasma_frequency_eV": 4.68, "resistivity_times_mean_free_path_along_best_axis_1e-16_ohm_m2": 9.17, "resistivity_times_mean_free_path_along_worst_axis_1e-16_ohm_m2": 28.8}, "structure": {"cell": {"a": 6.481, "c": 3.813}, "sites": [["Zr", "3f", 0.4244, 0, 0], ["Ru", "3g", 0.7538, 0, 0.5], ["Si", "1a", 0, 0, 0], ["P", "2d", "1/3", "2/3", 0.5]], "relaxed_in": "r²SCAN", "starting_structure": "a calculated one, made by putting other elements into a structure from the Materials Project or the Crystallography Open Database and relaxing it with the learned potential PET-OMat"}, "ground_state": {"method": "r²SCAN", "program": "dft", "energy_above_hull_meV_per_atom": 0, "magnetic_order": "none"}, "notes_on_the_results": {"notes": ["The plasma frequency is 2.64 eV in the ab plane and 4.68 along c, with a root mean square of 3.45. On their own k-mesh, these sums have 0.48 states per eV and atom at the Fermi level.", "The resistivity times λ is 28.8 × 10⁻¹⁶ Ω m² in the ab plane and 9.17 along c, with a harmonic mean of 16.8."]}, "run_times": {"this_property": ["r²SCAN single point with band energies, 2 runs (9 atoms, 360 k-points): 18 s (bands at 56 k-points) and 26 s (bands at 126 k-points) on 4 vCPUs (AMD EPYC).", "r²SCAN single point with band energies (9 atoms, 360 k-points, bands at 320 k-points): 16 s on 16 vCPUs (AMD EPYC).", "BoltzTraP2, band interpolation and Boltzmann transport, 2 runs (9 atoms, 5 bands): 3 s (56 irreducible k-points) and 3 s (126 irreducible k-points) on 4 vCPUs (Intel Xeon).", "Together these used 7.6 vCPU-minutes."]}}